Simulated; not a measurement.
{"material": "amorphous Zn₇₀Sn₃₀ oxide", "nominal_atomic_percent": {"O": 56.52, "Sn": 13.04, "Zn": 30.43}, "how_its_cells_were_made": "The learned potential PET-MAD-S 1.6 cooled 6 melts of about 100 atoms (starting temperature 3100 to 3500 K) at 68 to 670 K/ps, with its pressure corrected to DFT's, to 45% of their starting temperature, and then to 300 K in a few ps. VASP, in r²SCAN+rVV10 without spin, then relaxed each glass's atoms and volume at 0 K. Springs kept the hot anions from pairing. So fast a quench leaves more disorder than a real glass has, and the composition may really crystallise or unmix.", "cell": "Number 4 of 6. One cell's values scatter about the glass's.", "atoms_in_the_cell": {"O": 56, "Sn": 13, "Zn": 30}, "structure": {"method": "A learned potential's quench, last relaxed in r²SCAN+rVV10 by our DFT code.", "cubic_cell_side_angstrom": 10.635, "positions_angstrom": {"O": [[5.28, 1.53, 5.02], [6.79, 9.61, 5.43], [10.38, 0.55, 6.78], [8.09, 1.21, 4.81], [2.37, 2.33, 3.17], [7.43, 9.59, 8.08], [1.56, 5.0, 5.3], [1.33, 8.12, 6.28], [4.75, 4.35, 3.71], [9.87, 3.13, 5.12], [7.98, 10.2, 2.41], [9.21, 6.03, 5.9], [0.6, 3.43, 0.24], [0.82, 5.88, 7.87], [3.23, 2.81, 0.14], [3.72, 7.21, 3.76], [0.13, 8.53, 8.8], [4.88, 0.2, 10.15], [1.22, 3.18, 8.03], [0.19, 6.12, 10.5], [8.57, 7.75, 3.35], [7.96, 3.9, 0.22], [7.69, 4.07, 3.12], [6.59, 6.9, 6.3], [2.95, 10.09, 1.88], [2.61, 5.31, 1.75], [1.93, 0.14, 9.31], [3.13, 5.45, 8.9], [9.43, 8.91, 5.96], [5.7, 1.59, 2.38], [2.53, 7.75, 0.21], [5.0, 5.81, 0.58], [7.35, 1.24, 0.08], [9.16, 2.07, 2.08], [6.31, 5.7, 8.72], [1.09, 7.66, 3.49], [2.56, 10.21, 4.82], [0.06, 10.55, 3.79], [6.68, 4.04, 6.2], [8.8, 6.86, 8.46], [9.0, 3.96, 8.16], [3.96, 3.43, 6.58], [6.33, 6.7, 2.88], [0.51, 0.41, 1.03], [8.07, 6.82, 0.81], [5.91, 8.7, 0.45], [4.51, 8.36, 8.48], [5.96, 2.97, 8.93], [4.57, 0.66, 7.45], [0.03, 8.33, 1.17], [7.56, 1.66, 7.39], [3.7, 6.11, 6.39], [8.55, 9.43, 10.57], [9.68, 1.35, 9.49], [10.31, 5.28, 2.6], [5.45, 9.5, 3.01]], "Sn": [[1.06, 6.62, 1.74], [10.28, 7.33, 7.11], [0.71, 9.83, 5.52], [8.24, 10.58, 6.55], [5.6, 2.37, 7.01], [9.17, 0.51, 0.79], [7.97, 2.53, 9.26], [6.56, 0.32, 3.82], [9.47, 7.69, 10.23], [2.39, 4.63, 7.1], [7.72, 5.5, 7.33], [4.53, 5.9, 2.56], [7.07, 8.36, 2.0]], "Zn": [[6.87, 5.53, 10.54], [7.18, 2.75, 1.77], [0.06, 4.51, 9.25], [1.64, 0.66, 2.65], [9.78, 1.66, 3.84], [10.13, 8.81, 2.99], [4.99, 4.99, 5.5], [4.42, 7.74, 10.44], [1.52, 2.0, 9.86], [4.78, 10.54, 1.39], [4.66, 6.41, 8.03], [4.25, 2.51, 3.51], [1.75, 6.89, 9.3], [4.81, 2.05, 10.11], [0.1, 10.5, 8.69], [9.69, 3.85, 1.35], [2.27, 6.8, 4.99], [6.04, 8.57, 7.23], [3.58, 4.65, 10.53], [3.43, 8.99, 3.36], [10.37, 2.7, 6.92], [7.75, 7.75, 5.05], [3.83, 0.42, 5.79], [1.95, 3.39, 1.68], [8.24, 5.84, 2.73], [7.89, 3.32, 4.84], [10.46, 4.92, 4.56], [3.68, 10.14, 8.77], [6.72, 10.07, 9.81], [1.7, 9.58, 0.4]]}}, "density": {"method": "The volume that VASP's r²SCAN+rVV10 gave after the learned potential's quench.", "known_error": "It was 4% from the measured density (root mean square) in 45 oxide glasses and dense films.", "g_per_cm3": 6.07}, "thermal_conductivity": {"method": "Calculated by the harmonic theory of Allen and Feldman, in r²SCAN+rVV10 without spin, by our plane-wave PAW DFT code. That relaxed the cell's atoms again at its volume, to 0.003 eV/Å, and found its force constants by perturbation theory, at 500 eV and Γ. They were interpolated to 4×4×4 wavevectors, with the long-ranged forces of the Born charges. A mode's diffusivity sums its couplings to the others by the heat flux, and we gave that sum's delta function a Gaussian's standard deviation of 0.98 meV, which is four spacings of the lower half of the modes. The modes have Bose–Einstein statistics, and the structure is frozen at every temperature. Anharmonicity, the long free paths of sound waves, any electrons' heat and a film's interfaces are left out.", "known_error": "It usually reads low, and it failed its check on films. For about 55 bulk oxide glasses at room temperature, it gave a median 0.8 of the measured value, and 0.65 to 1.1 for eight in ten. About a quarter of those were measured as diffusivities, which we multiplied by our own heat capacities. For 19 oxide and nitride films the median was 0.8 too, but that range was 0.5 to 1.6, and it predicted the changes between one laboratory's films no better than assuming none. In–Zn and In–Ga–Zn oxides read 0.45 to 0.75, and no oxide of Hf or Zr could be checked. Other temperatures are nearly unchecked, and the cold values can be much lower still, as Si₃N₄'s was at 100 K.", "at_300_k_w_per_m_k": 0.786, "along_x_y_and_z_at_300_k_w_per_m_k": [0.782, 0.801, 0.773], "by_temperature_w_per_m_k": {"100 K": 0.458, "150 K": 0.592, "200 K": 0.682, "250 K": 0.743, "300 K": 0.786, "400 K": 0.836, "500 K": 0.863, "600 K": 0.879}}, "dielectric_response": {"method": "Perturbation theory in r²SCAN+rVV10 by our DFT code, on a shifted 2×2×2 mesh, with the ions' part from the harmonic modes at Γ. One soft mode can dominate that part in a cell.", "known_error": "These weren't themselves checked against measurements. In 356 oxide cells both constants were a median 2% above those of a method in VASP, whose static constant erred by about 25% against measured oxides. That one was 1.6 to 1.8 times too high for five of nine films with much La or Zr, and only 0.4 to 0.6 of the four highest measured constants, those of Nb₂O₅, SrTa₂O₆, LaLuO₃ and a bismuth borate.", "electronic_dielectric_constant": 4.33, "static_dielectric_constant": 16.5, "mean_born_charges_e": {"O": -2.07, "Sn": 3.96, "Zn": 2.15}}, "notes_on_the_results": {"remarks": ["1 of the 6 melts showed Bragg peaks at first, and ended amorphous only when cooled again, faster."]}, "run_times": ["r²SCAN+rVV10 relaxation, perturbation theory with a field and Allen–Feldman sums in our DFT code (99 atoms): 664 s on 16 vCPUs (AMD EPYC)."]}